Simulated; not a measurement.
{"formula": "Na4Pa3NpN8", "space_group": "R-3m", "property": "relaxed structure and formation energy", "method": {"name": "r²SCAN", "program": "dft", "known_error": "On compounds of Pa to Cm in our tests, with or without rVV10, it missed over 50 measured formation enthalpies by 0.07 to 0.08 eV per atom and 147 volumes by 2.2% on average. Its competing phases and elements may have used any of our builds."}, "notes": ["A learned potential took the relaxation's first steps, and DFT finished it. No distortion of lower symmetry was looked for, except any that an order of spins or orbitals brings, so the crystal may be unstable against one.", "The values with spin–orbit coupling rest on a further run, with no atom moved and the spins started along c. All the others leave it out. With Pa to Cm we haven't tested the coupling's effect on the formation energy against measurement, and it can differ much between functionals and between programs.", "In our tests the cohesive energies of Th to Cm missed by up to 1 eV per atom.", "A label such as Na1 counts that element's sites, in the structure's order.", "The formation energy is relative to bcc Na, tetragonal Pa, α-Np and N₂ molecules.", "Our list of phases has no other structure of this formula, so none was compared.", "Few compounds of Pa have been made, so a missing competing phase is likelier than usual.", "A partly filled 5f shell has several states in r²SCAN, and a calculation can end in one that is up to 0.1 eV per atom above the lowest, with another gap and another ranking of the magnetic orders.", "The moments on neptunium are the spins alone, without the orbital moment, which opposes the spin and is usually as large or larger. The real moments on neptunium, and their order, may be quite different, or they may vanish.", "Protactinium and neptunium have no stable isotopes, so this crystal is radioactive.", "With spin–orbit coupling a gap in r²SCAN is usually too narrow, so it needn't be nearer the real one than the gap without.", "r²SCAN can choose the wrong magnetic order, or give one to a crystal that really has none."], "caution": "Some of these results are doubtful; see the notes after them.", "structure": {"cell": {"a": 7.116, "c": 16.859}, "sites": [["Na", "3a", 0, 0, 0], ["Na", "9e", 0.5, 0, 0], ["Pa", "9d", 0.5, 0, 0.5], ["Np", "3b", 0, 0, 0.5], ["N", "6c", 0, 0, 0.2279], ["N", "18h", 0.1651, 0.8349, 0.5611]], "relaxed_in": "r²SCAN", "before_relaxation": {"source": "a calculated one from the Alexandria database", "space_group": "R-3m", "cell": {"a": 7.137, "c": 17.021}, "sites": [["Na", "3a", 0, 0, 0], ["Na", "9e", 0.5, 0, 0], ["Pa", "9d", 0.5, 0, 0.5], ["Np", "3b", 0, 0, 0.5], ["N", "6c", 0, 0, 0.2268], ["N", "18h", 0.1642, 0.8358, 0.5601]]}}, "values": {"formation_energy_eV_per_atom": -1.346, "energy_above_hull_meV_per_atom": 19, "cohesive_energy_eV_per_atom": 5.48, "band_gap_eV": 0.92, "density_g_per_cm3": 7.64, "volume_Å3_per_atom": 15.4, "magnetic_order": "ferromagnetic", "kind_of_order_is_decided_in_this_method": false, "net_moment_μB_per_formula_unit": 2.0, "formation_energy_with_spin_orbit_eV_per_atom": -1.373, "band_gap_with_spin_orbit_eV": 0.73, "dimensions_of_bonding": 3, "is_polar": false, "nearest_neighbours_Å": {"Np–N": 2.28, "Pa–N": 2.3, "Na–N": 2.71}, "neighbours": {"Na1": "6 N at 2.73 Å [NaN₆ octahedron, angles 82 to 98°]", "Na2": "6 N (4 at 2.71 and 2 at 2.72 Å) [NaN₆ octahedron, angles 81 to 99°]", "Pa": "6 N (2 at 2.30 and 4 at 2.31 Å), 6 Na at 3.48 Å, 4 Pa at 3.56 Å and 2 Np at 3.56 Å [PaN₆ octahedron, angles 78 to 102°]", "Np": "6 N at 2.28 Å, 6 Na at 3.48 Å and 6 Pa at 3.56 Å [NpN₆ octahedron, angles 79 to 101°]", "N1": "3 Pa at 2.30 Å and 3 Na at 2.72 Å", "N2": "1 Np at 2.28 Å, 2 Pa at 2.31 Å and 3 Na (2 at 2.71 and 1 at 2.73 Å)"}, "shortest_distances_of_other_pairs_Å": {"Na–Na": 3.56}, "lowest_mixture_of_other_formulas": [{"formula": "NaPaN2", "space_group": "R-3m", "share_of_atoms": 0.75, "formation_energy_eV_per_atom": -1.435, "structure_is_from": "OQMD"}, {"formula": "NaNpN2", "space_group": "C2/m", "share_of_atoms": 0.25, "formation_energy_eV_per_atom": -1.157, "structure_is_from": "OQMD"}], "energy_above_that_mixture_meV_per_atom": 19}, "notes_on_the_results": {"notes": ["The hull is built from a list of measured and predicted phases of these elements, in the same method. Most of those were relaxed by a learned potential and then loosely by DFT, which in a few left the potential's cell as it was. Where a further search of such a phase's structure and magnetic order ended lower and lowers the hull, that result counts.", "Opposed spins lay about as low or lower in the rougher runs, and that order may not have been relaxed in the structure by which parallel spins then gained, so the kind of order isn't decided.", "Through its 6 N, Na1 shares edges with 6 Na and 6 Pa, and corners with 6 Np. Through its 6 N, Na2 shares edges with 6 Na, 4 Pa and 2 Np, and corners with 6 Pa. Through its 6 N, Pa shares edges with 6 Na, 4 Pa and 2 Np, and corners with 6 Na. Through its 6 N, Np shares edges with 6 Na and 6 Pa, and corners with 6 Na.", "A distortion to a lower symmetry strains the crystal by up to 1.0% and shifts atoms by up to 0.07 Å, which is averaged out in the structure that is given. Before that averaging, Np has 6 N (4 at 2.24 and 2 at 2.37 Å).", "Whether the band gap is direct is left open, since the calculated cell is nearly 4 copies of a smaller one, whose bands it folds together. r²SCAN puts the filled 5f levels of neptunium too high and the empty ones too low, so the real gap may be much wider than r²SCAN's.", "Spin–orbit coupling changes the gap by at most a third, and on average narrows the direct gaps by under a third of the least one, so the bands are taken not to be inverted by it."]}, "run_times": {"relaxation_and_ground_state": ["The learned potential PET-OMat, first guess at the structure, which DFT may not use (16 atoms): 10 s on 4 vCPUs (AMD EPYC).", "r²SCAN single point, 3 runs (16 atoms): from 23 s (6×6×6 k-mesh, light settings) to 97 s (50 k-points, spin-polarised) on 4 vCPUs (Intel Xeon), summing to 2.8 min.", "r²SCAN single point, 17 runs (spin-polarised): from 21 s (16 atoms, 80 k-points, light settings) to 7.7 min (32 atoms, 108 k-points, light settings) on 16 vCPUs (Intel Xeon), summing to 39 min.", "r²SCAN relaxation, 5 runs (spin-polarised): from 2.4 min (16 atoms, 196 k-points, 6 steps) to 12 min (32 atoms, 108 k-points, 6 steps) on 16 vCPUs (Intel Xeon), summing to 40 min.", "r²SCAN single point with band energies, 3 runs (16 atoms, spin-polarised): from 27 s (48 k-points, bands at 17 k-points) to 1.8 min (162 k-points, bands at 153 k-points) on 16 vCPUs (Intel Xeon), summing to 3.1 min.", "r²SCAN+SOC single point with band energies, 2 runs (16 atoms, 48 k-points): 3.2 min (bands at 17 k-points) and 9.0 min (with a search for the band edges over many further k-points) on 16 vCPUs (Intel Xeon).", "Together these used 25 vCPU-hours."]}}